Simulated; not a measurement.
{"material": "amorphous Zr₀.₈P₀.₂O₁.₂₈N₀.₅₅ on GaN", "family": "amorphous insulators on GaN and silicon carbide", "design": {"channel": "GaN", "host": "Zr", "guest": "P", "share": 0.2, "nitrogen": 0.3}, "what": "one cell of amorphous Zr₀.₈P₀.₂O₁.₂₈N₀.₅₅", "formula": "Zr28N19O45P7", "method": "Quenched from the melt with the learned potential PET-MAD, which also gave the vibrations, and relaxed with its cell in r²SCAN (our DFT code). The gap with vibrations is from one snapshot, so its difference from the gap at rest is noisy. A gap is at Γ. It passes over one filled level for every 20 anions, and up to as many empty ones that are spread over fewer than ten atoms. The optical permittivity is from r²SCAN in VASP.", "check_against_measurements": {"summary": "Barriers for holes were compared with 18 photoemission values from three groups, mostly of simple oxides on GaN. A change of insulator within one group's values was 0.63 eV off, against 1.03 eV for predicting no change, but among the metal oxides alone it was hardly better than predicting no change. Barriers for electrons failed the same check (1.6 eV off, no better than no change), and oxynitrides, the interface's own dipole and the other properties are unchecked.", "properties": {"barrier for holes": {"bar": "missed, with an error in a change of 0.63 eV, where 0.5 was allowed and predicting no change gives 1.03", "least_change_taken_as_resolved": "0.65 eV"}}, "failed": {"barrier for electrons": "an error in a change of 1.63 eV, against a bar of 0.50 and 1.60 for predicting no change"}}, "known_limit": "Against 12 measured cases on GaN and SiC, ten of this method's conduction edges were within about 0.8 eV, as often high as low. MgO's was about 3 eV too low, and that of an oxide of Al and Ti 1.5 eV too high. So a change in the barrier for electrons between insulators was no better than predicting none.", "caveats": ["By our own rule, a cell is partly crystallised if its cations' strongest Bragg peak is over half a perfect crystal's. Glassy ones have 0.15 to 0.4 of it, and some lie between.", "The hybrid's gaps of these glasses can miss those of real films by about 2 eV either way. Silica's is 9.9 eV against a measured 8.9 (Afanas'ev and Stesmans, 2000), and MgO's barriers on GaN are 2.3 eV for holes and 0.1 for electrons, against a measured 1.2 and 2.8 (Supardan and colleagues, 2019)."], "quench_ps": 14.1, "partly_crystallised": false, "density_g_cm3": 4.878, "optical_permittivity_zz": 4.769, "gap_ev": {"r2scan": 2.822, "hse06": 3.674, "dielectric_dependent_pbe0": 4.1, "dielectric_dependent_pbe0_with_vibrations": 4.273}, "cations": {"P": {"anions_around": 4.0, "median_bond_angstrom": 1.586}, "Zr": {"anions_around": 6.25, "median_bond_angstrom": 2.158}}, "largest_force_left_ev_angstrom": 0.038, "structure_from_learned_potential": {"lattice_angstrom": [[10.866, 0.0, 0.0], [0.0, 10.866, 0.0], [0.0, 0.0, 10.866]], "sites_fractional": [["O", 0.3023, 0.859, 0.2069], ["Zr", 0.1455, 0.8826, 0.8381], ["Zr", 0.4015, 0.3789, 0.7661], ["O", 0.0912, 0.3238, 0.1909], ["N", 0.771, 0.3706, 0.5521], ["O", 0.7858, 0.019, 0.4075], ["O", 0.5171, 0.542, 0.7761], ["P", 0.3174, 0.816, 0.5803], ["O", 0.3003, 0.8551, 0.931], ["N", 0.6368, 0.6983, 0.1798], ["Zr", 0.4066, 0.0495, 0.2055], ["O", 0.3217, 0.3911, 0.1247], ["O", 0.2318, 0.1229, 0.1524], ["O", 0.6268, 0.4585, 0.3767], ["N", 0.4348, 0.0597, 0.8068], ["Zr", 0.0743, 0.1722, 0.2959], ["O", 0.805, 0.7842, 0.3771], ["N", 0.9708, 0.6076, 0.5649], ["Zr", 0.8204, 0.1712, 0.524], ["O", 0.5143, 0.1796, 0.1423], ["O", 0.9865, 0.3078, 0.6394], ["Zr", 0.141, 0.0584, 0.5603], ["O", 0.58, 0.9947, 0.5942], ["O", 0.4389, 0.7868, 0.6603], ["Zr", 0.85, 0.687, 0.674], ["O", 0.3843, 0.189, 0.3483], ["O", 0.7202, 0.1649, 0.6793], ["N", 0.1386, 0.4501, 0.4686], ["Zr", 0.4566, 0.0889, 0.5011], ["Zr", 0.9511, 0.4344, 0.4834], ["P", 0.8959, 0.9505, 0.7005], ["Zr", 0.9826, 0.4717, 0.1609], ["N", 0.3052, 0.9511, 0.5324], ["O", 0.3903, 0.6135, 0.1546], ["O", 0.0649, 0.915, 0.0009], ["O", 0.9002, 0.6023, 0.0472], ["O", 0.0311, 0.2025, 0.9486], ["Zr", 0.4583, 0.8715, 0.8375], ["O", 0.6252, 0.9358, 0.8841], ["O", 0.8218, 0.3356, 0.8436], ["N", 0.6975, 0.5198, 0.9373], ["Zr", 0.6708, 0.8331, 0.0415], ["P", 0.3077, 0.506, 0.2111], ["O", 0.1475, 0.668, 0.9475], ["O", 0.7865, 0.7391, 0.902], ["Zr", 0.0003, 0.3494, 0.8107], ["Zr", 0.2003, 0.2647, 0.0348], ["O", 0.5691, 0.7123, 0.4213], ["Zr", 0.1591, 0.5889, 0.5953], ["Zr", 0.5072, 0.5981, 0.5848], ["O", 0.1776, 0.5668, 0.2028], ["Zr", 0.5031, 0.5551, 0.9848], ["O", 0.3166, 0.7071, 0.4885], ["N", 0.5396, 0.4009, 0.5926], ["Zr", 0.6595, 0.8935, 0.4659], ["Zr", 0.2911, 0.3539, 0.4832], ["O", 0.3313, 0.4916, 0.6169], ["N", 0.369, 0.4558, 0.3355], ["N", 0.3274, 0.5097, 0.906], ["N", 0.6897, 0.6114, 0.6243], ["Zr", 0.5083, 0.3195, 0.2668], ["Zr", 0.9156, 0.9178, 0.2879], ["O", 0.1735, 0.2009, 0.4535], ["Zr", 0.7028, 0.3313, 0.0107], ["N", 0.5669, 0.3096, 0.8517], ["P", 0.312, 0.135, 0.7678], ["O", 0.9561, 0.0814, 0.1854], ["Zr", 0.6268, 0.1197, 0.8227], ["P", 0.1847, 0.537, 0.8965], ["O", 0.5182, 0.9134, 0.1201], ["P", 0.6382, 0.3612, 0.4895], ["Zr", 0.4747, 0.7807, 0.2571], ["Zr", 0.7219, 0.6267, 0.3249], ["N", 0.9528, 0.0481, 0.6119], ["N", 0.2833, 0.2462, 0.8646], ["N", 0.5066, 0.9523, 0.3575], ["O", 0.1039, 0.4418, 0.982], ["Zr", 0.686, 0.4322, 0.7388], ["O", 0.0588, 0.9985, 0.3877], ["N", 0.6102, 0.2311, 0.4255], ["Zr", 0.9114, 0.062, 0.006], ["N", 0.1916, 0.0434, 0.7556], ["N", 0.341, 0.2076, 0.6348], ["O", 0.892, 0.5606, 0.817], ["O", 0.9356, 0.2527, 0.3928], ["P", 0.8165, 0.604, 0.9332], ["O", 0.2118, 0.7783, 0.6731], ["O", 0.9849, 0.8396, 0.7311], ["O", 0.524, 0.7303, 0.9485], ["O", 0.7408, 0.144, 0.9839], ["O", 0.5743, 0.421, 0.1198], ["O", 0.8867, 0.5208, 0.3144], ["O", 0.8541, 0.3597, 0.1091], ["Zr", 0.167, 0.7829, 0.1109], ["O", 0.0319, 0.789, 0.2236], ["O", 0.7879, 0.8752, 0.6407], ["N", 0.1272, 0.5048, 0.7656], ["O", 0.8631, 0.0021, 0.8281], ["O", 0.8182, 0.9166, 0.1141]]}, "structure_after_r2scan": {"lattice_angstrom": [[10.96, 0.086, -0.08], [0.086, 10.8, 0.133], [-0.08, 0.133, 10.808]], "sites_fractional": [["O", 0.3035, 0.8536, 0.2079], ["Zr", 0.1472, 0.8817, 0.838], ["Zr", 0.3986, 0.38, 0.767], ["O", 0.096, 0.3257, 0.1968], ["N", 0.7697, 0.3754, 0.5362], ["O", 0.778, 0.0171, 0.3932], ["O", 0.5183, 0.5365, 0.7729], ["P", 0.3177, 0.8218, 0.5776], ["O", 0.3033, 0.8588, 0.9303], ["N", 0.6412, 0.6943, 0.1845], ["Zr", 0.3996, 0.0415, 0.2147], ["O", 0.3229, 0.3886, 0.1269], ["O", 0.2244, 0.118, 0.1609], ["O", 0.6206, 0.462, 0.3638], ["N", 0.4352, 0.0571, 0.7929], ["Zr", 0.0677, 0.1697, 0.2953], ["O", 0.8079, 0.7823, 0.386], ["N", 0.9697, 0.601, 0.5701], ["Zr", 0.7964, 0.1693, 0.5127], ["O", 0.4981, 0.1726, 0.1431], ["O", 0.9992, 0.3141, 0.649], ["Zr", 0.1255, 0.0599, 0.5605], ["O", 0.6035, 0.0178, 0.5876], ["O", 0.4418, 0.7941, 0.6558], ["Zr", 0.8495, 0.6827, 0.6766], ["O", 0.3795, 0.1875, 0.3544], ["O", 0.7152, 0.1997, 0.6834], ["N", 0.1399, 0.4589, 0.4626], ["Zr", 0.4517, 0.0869, 0.5065], ["Zr", 0.9567, 0.4257, 0.4927], ["P", 0.8904, 0.9499, 0.6995], ["Zr", 0.986, 0.4757, 0.1675], ["N", 0.2988, 0.9597, 0.5336], ["O", 0.3944, 0.6113, 0.1499], ["O", 0.064, 0.9142, 0.999], ["O", 0.8983, 0.6047, 0.052], ["O", 0.0339, 0.2044, 0.9537], ["Zr", 0.4581, 0.8698, 0.8377], ["O", 0.6199, 0.9382, 0.8895], ["O", 0.826, 0.3354, 0.846], ["N", 0.7019, 0.5164, 0.9347], ["Zr", 0.6721, 0.8313, 0.0443], ["P", 0.3108, 0.5065, 0.2081], ["O", 0.1509, 0.6711, 0.9454], ["O", 0.7831, 0.7376, 0.8989], ["Zr", 0.0017, 0.3597, 0.8195], ["Zr", 0.2023, 0.261, 0.0378], ["O", 0.572, 0.7118, 0.4232], ["Zr", 0.1596, 0.5945, 0.5912], ["Zr", 0.5088, 0.5987, 0.585], ["O", 0.1821, 0.5713, 0.1961], ["Zr", 0.5085, 0.5501, 0.9804], ["O", 0.3175, 0.7149, 0.4851], ["N", 0.5383, 0.4019, 0.5818], ["Zr", 0.6609, 0.8934, 0.4662], ["Zr", 0.2884, 0.355, 0.4819], ["O", 0.3303, 0.4944, 0.615], ["N", 0.37, 0.4567, 0.3351], ["N", 0.3318, 0.511, 0.9067], ["N", 0.6918, 0.6077, 0.6251], ["Zr", 0.5008, 0.3154, 0.2598], ["Zr", 0.9132, 0.9134, 0.2886], ["O", 0.1657, 0.2026, 0.4557], ["Zr", 0.7138, 0.3293, 0.0123], ["N", 0.5667, 0.3072, 0.8545], ["P", 0.3099, 0.1368, 0.7663], ["O", 0.9508, 0.0809, 0.1851], ["Zr", 0.6256, 0.1223, 0.8191], ["P", 0.1898, 0.5399, 0.8961], ["O", 0.5202, 0.9088, 0.1286], ["P", 0.6355, 0.3668, 0.4778], ["Zr", 0.4775, 0.7715, 0.2569], ["Zr", 0.7282, 0.6227, 0.3337], ["N", 0.9374, 0.0517, 0.6079], ["N", 0.2873, 0.2416, 0.8699], ["N", 0.5006, 0.9498, 0.3676], ["O", 0.1106, 0.4433, 0.9823], ["Zr", 0.6852, 0.4145, 0.731], ["O", 0.0553, 0.9937, 0.3899], ["N", 0.6102, 0.2341, 0.4177], ["Zr", 0.9147, 0.0588, 0.0038], ["N", 0.1896, 0.0465, 0.7548], ["N", 0.3406, 0.2183, 0.6375], ["O", 0.9021, 0.5606, 0.8257], ["O", 0.9298, 0.2438, 0.3995], ["P", 0.8174, 0.6024, 0.9344], ["O", 0.2158, 0.7806, 0.6721], ["O", 0.9866, 0.8425, 0.7289], ["O", 0.5285, 0.7276, 0.9498], ["O", 0.7437, 0.1422, 0.9829], ["O", 0.576, 0.4113, 0.1134], ["O", 0.8908, 0.5188, 0.3182], ["O", 0.8621, 0.3609, 0.112], ["Zr", 0.1671, 0.7779, 0.1159], ["O", 0.0346, 0.7856, 0.2282], ["O", 0.786, 0.8708, 0.641], ["N", 0.1333, 0.509, 0.7644], ["O", 0.8537, 0.0004, 0.8254], ["O", 0.8225, 0.9106, 0.1117]]}, "run_times": ["r²SCAN and HSE06 on the channel's crystal in our DFT code (4 atoms): 11 s on 16 vCPUs (Intel Xeon).", "melt, quench and vibrations of the glass with PET-MAD, 6 runs (99 atoms): 2,165 to 2,662 s each on 4 vCPUs (AMD EPYC).", "r²SCAN relaxation of the glass in our DFT code, 6 runs (99 atoms): 220 to 356 s each on 16 vCPUs (AMD EPYC, Intel Xeon).", "levels of the glass in our DFT code, once with HSE06 and twice with dielectric-dependent PBE0, 6 runs (99 atoms): 298 to 608 s each on 16 vCPUs (Intel Xeon).", "melt and quench of the insulator on the channel with PET-MAD, 10 runs (289 atoms): 1,071 to 1,957 s each on 16 vCPUs (AMD EPYC).", "r²SCAN relaxation of the stack in our DFT code, 10 runs (379 atoms): 450 to 941 s each on 16 vCPUs (Intel Xeon)."]}